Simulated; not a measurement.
{"material": "amorphous La₁O₀.₉₁N₀.₃₉ on GaSb", "family": "amorphous insulators on silicon, germanium and other cubic channels", "design": {"channel": "GaSb", "host": "La", "guest": null, "share": 0.5, "nitrogen": 0.3}, "what": "one periodic stack of amorphous La₁O₀.₉₁N₀.₃₉ and GaSb(001), with two interfaces", "formula": "Ga48La61N27O63Sb40", "method": "A stack is periodic, with two abrupt interfaces on GaSb(001), and has no native oxide, interlayer, hydrogen or fixed charge. Both of the channel's faces end in Ga. The insulator has just enough extra anions to take the electrons of the faces' cut bonds. The insulator was melted and quenched between the faces by the learned potential PET-MAD, with every mass set to 25 u, under restraints that keep the channel whole, its back bonds free of anions, the anions apart and the film unpolarised. Then r²SCAN relaxed it for up to about eight steps at one k-point, with the channel's inner planes held, and lined up the two sides by the potentials at their atoms. The insulator's edges are medians over 6 cells of the glass alone, which PET-MAD quenched and r²SCAN relaxed. They are from PBE0 with 1/ε∞ of exact exchange, in one snapshot of PET-MAD's zero-point and 300 K vibrations. The channel's edges are HSE06's at r²SCAN's lattice, with the valence edge raised as spin–orbit coupling raises r²SCAN's. The code is our DFT code, but for the channel's lattice and spin–orbit shift and the glass's ε∞, which are VASP's.", "check_against_measurements": {"summary": "This method failed its check, against internal photoemission from one group on 12 channels and photoemission from seven groups on silicon. Between channels, a change in the insulator's conduction edge over the channel's valence edge was 0.68 eV off (root mean square), where 0.5 was allowed and predicting no change gives 0.70. A change of insulator was 0.69 eV off for electrons, against 0.64, and 0.87 for holes, against 0.92. Without silica, both were about twice as far off as predicting no change. Against internal photoemission, the conduction edges of insulators other than silica lay 0.5 eV too low on silicon, on average, and 0.5 eV too high on germanium. Barriers for holes were 0.7 eV too high on average, and Al₂O₃'s and HfO₂'s on silicon 0.9 to 2.3 eV too high. Nine of the alloy channels weren't compared, SiGe among them. The channel's gap, which the barrier for electrons subtracts, is unchecked, as are the density, the permittivity and the bonds.", "properties": {}}, "caveats": ["The potential feels no long-range field, and it sets where the ions near the interface end up, and so the interface's dipole. Melting eight pairs again in r²SCAN moved their mean barriers by up to 0.7 eV, and the standard errors leave that out.", "A stack has a gap if r²SCAN gives it over 0.3 eV at its one k-point. The others are averaged in, and the mean is unsound if they are the majority.", "By our own rule, a cell is partly crystallised if its cations' strongest Bragg peak is over half a perfect crystal's. Glassy ones have 0.15 to 0.4 of it, and some lie between.", "The hybrid's gaps of these glasses can miss those of real films by about 2 eV either way. Silica's is 9.9 eV against a measured 8.9 (Afanas'ev and Stesmans, 2000)."], "this_stack": {"electron_barrier_ev": 0.951, "hole_barrier_ev": 1.334, "r2scan_gap_at_one_k_point_ev": 1.118}, "mean_of_all_stacks": {"electron_barrier_ev": 1.049, "hole_barrier_ev": 1.235, "percent_with_a_gap": 80.0}, "partly_crystallised": false, "strongest_bragg_peak_of_the_cations": 0.452, "mean_atom_of_the_channel_faces": {"bonds_to_insulator_anions": 1.875, "bonds_to_insulator_cations": 0.0, "bonds_along_the_face": 0.0, "share_with_under_four_bonds": 0.125}, "largest_force_left_ev_angstrom": 0.359, "quench_ps": 13.8, "structure_from_learned_potential": {"lattice_angstrom": [[12.272, 0.0, 0.0], [0.0, 12.272, 0.0], [0.0, 0.0, 36.98]], "sites_fractional": [["Ga", 0.9754, 0.9906, 0.425], ["Ga", 0.2345, 0.3199, 0.4231], ["Ga", 0.9738, 0.4998, 0.4198], ["Ga", 0.2741, 0.7906, 0.4123], ["Ga", 0.4839, 0.9981, 0.4115], ["Ga", 0.8053, 0.315, 0.4114], ["Ga", 0.4734, 0.5015, 0.4234], ["Ga", 0.8001, 0.7985, 0.406], ["Sb", 0.1144, 0.3993, 0.3727], ["Sb", 0.3634, 0.1484, 0.3785], ["Sb", 0.1147, 0.8855, 0.3747], ["Sb", 0.3777, 0.6337, 0.3753], ["Sb", 0.6198, 0.3829, 0.3799], ["Sb", 0.8774, 0.1326, 0.3781], ["Sb", 0.6257, 0.8806, 0.373], ["Sb", 0.8715, 0.6269, 0.3724], ["Ga", 0.0035, 0.2516, 0.3333], ["Ga", 0.2524, 0.0064, 0.3342], ["Ga", 0.0035, 0.751, 0.332], ["Ga", 0.2543, 0.5073, 0.332], ["Ga", 0.5029, 0.2525, 0.3343], ["Ga", 0.7536, 0.0069, 0.3327], ["Ga", 0.5038, 0.7508, 0.3316], ["Ga", 0.7436, 0.4989, 0.3327], ["Sb", 0.125, 0.125, 0.2904], ["Sb", 0.375, 0.375, 0.2904], ["Sb", 0.125, 0.625, 0.2904], ["Sb", 0.375, 0.875, 0.2904], ["Sb", 0.625, 0.125, 0.2904], ["Sb", 0.875, 0.375, 0.2904], ["Sb", 0.625, 0.625, 0.2904], ["Sb", 0.875, 0.875, 0.2904], ["Ga", 0.0, 0.0, 0.2489], ["Ga", 0.25, 0.25, 0.2489], ["Ga", 0.0, 0.5, 0.2489], ["Ga", 0.25, 0.75, 0.2489], ["Ga", 0.5, 0.0, 0.2489], ["Ga", 0.75, 0.25, 0.2489], ["Ga", 0.5, 0.5, 0.2489], ["Ga", 0.75, 0.75, 0.2489], ["Sb", 0.125, 0.375, 0.2074], ["Sb", 0.375, 0.125, 0.2074], ["Sb", 0.125, 0.875, 0.2074], ["Sb", 0.375, 0.625, 0.2074], ["Sb", 0.625, 0.375, 0.2074], ["Sb", 0.875, 0.125, 0.2074], ["Sb", 0.625, 0.875, 0.2074], ["Sb", 0.875, 0.625, 0.2074], ["Ga", 0.0, 0.25, 0.1659], ["Ga", 0.25, 0.0, 0.1659], ["Ga", 0.0, 0.75, 0.1659], ["Ga", 0.25, 0.5, 0.1659], ["Ga", 0.5, 0.25, 0.1659], ["Ga", 0.75, 0.0, 0.1659], ["Ga", 0.5, 0.75, 0.1659], ["Ga", 0.75, 0.5, 0.1659], ["Sb", 0.125, 0.125, 0.1244], ["Sb", 0.375, 0.375, 0.1244], ["Sb", 0.125, 0.625, 0.1244], ["Sb", 0.375, 0.875, 0.1244], ["Sb", 0.625, 0.125, 0.1244], ["Sb", 0.875, 0.375, 0.1244], ["Sb", 0.625, 0.625, 0.1244], ["Sb", 0.875, 0.875, 0.1244], ["Ga", 0.0054, 0.9939, 0.0796], ["Ga", 0.2537, 0.2497, 0.0818], ["Ga", 0.0033, 0.4946, 0.0832], ["Ga", 0.2499, 0.7552, 0.0798], ["Ga", 0.4966, 0.0014, 0.0832], ["Ga", 0.7633, 0.24, 0.0821], ["Ga", 0.5037, 0.4963, 0.0825], ["Ga", 0.7575, 0.7429, 0.0836], ["Sb", 0.1272, 0.3739, 0.0397], ["Sb", 0.3763, 0.1241, 0.0385], ["Sb", 0.1396, 0.8853, 0.032], ["Sb", 0.3797, 0.6212, 0.0407], ["Sb", 0.6368, 0.3662, 0.0414], ["Sb", 0.895, 0.1289, 0.0362], ["Sb", 0.6279, 0.8723, 0.0448], ["Sb", 0.8933, 0.6284, 0.0412], ["Ga", 0.0473, 0.2345, 0.9889], ["Ga", 0.2398, 0.0449, 0.9842], ["Ga", 0.065, 0.723, 0.99], ["Ga", 0.2479, 0.5043, 0.9975], ["Ga", 0.5407, 0.2149, 0.0009], ["Ga", 0.7459, 0.0084, 0.0046], ["Ga", 0.5328, 0.7201, 0.0029], ["Ga", 0.7507, 0.507, 0.0024], ["N", 0.6958, 0.5419, 0.8395], ["O", 0.2643, 0.1949, 0.6683], ["La", 0.5407, 0.0083, 0.8466], ["La", 0.7332, 0.2446, 0.6412], ["La", 0.2554, 0.3877, 0.6511], ["O", 0.3624, 0.9104, 0.426], ["N", 0.5172, 0.5199, 0.4706], ["La", 0.6247, 0.999, 0.7109], ["O", 0.0491, 0.1855, 0.7211], ["La", 0.054, 0.792, 0.469], ["La", 0.2873, 0.1894, 0.8335], ["O", 0.007, 0.7303, 0.5218], ["La", 0.7999, 0.1837, 0.8344], ["O", 0.6267, 0.7932, 0.4901], ["La", 0.0219, 0.2409, 0.787], ["N", 0.6615, 0.0847, 0.7934], ["N", 0.944, 0.0645, 0.7862], ["O", 0.362, 0.9583, 0.8251], ["O", 0.4402, 0.5898, 0.8162], ["La", 0.996, 0.5021, 0.9562], ["O", 0.5909, 0.1348, 0.6163], ["La", 0.5663, 0.7011, 0.7831], ["La", 0.7153, 0.6109, 0.6142], ["La", 0.2776, 0.9658, 0.653], ["N", 0.3214, 0.4359, 0.9588], ["O", 0.4798, 0.9013, 0.8946], ["La", 0.7852, 0.4866, 0.7809], ["N", 0.1536, 0.1569, 0.963], ["La", 0.512, 0.7768, 0.6737], ["N", 0.6997, 0.3082, 0.8725], ["N", 0.1645, 0.5069, 0.5266], ["N", 0.9625, 0.3035, 0.8476], ["N", 0.4732, 0.538, 0.9037], ["La", 0.7676, 0.7264, 0.961], ["O", 0.889, 0.7052, 0.6557], ["O", 0.2174, 0.2977, 0.8806], ["O", 0.6881, 0.8946, 0.6649], ["La", 0.4746, 0.1869, 0.6671], ["O", 0.3209, 0.7741, 0.6562], ["N", 0.3796, 0.7577, 0.7571], ["O", 0.5602, 0.2545, 0.5375], ["La", 0.4968, 0.3795, 0.5821], ["O", 0.3904, 0.4176, 0.5277], ["La", 0.2494, 0.0715, 0.466], ["La", 0.2508, 0.2236, 0.7334], ["O", 0.4237, 0.1416, 0.7379], ["N", 0.0675, 0.3839, 0.6418], ["La", 0.9762, 0.2149, 0.4792], ["O", 0.078, 0.9902, 0.66], ["O", 0.7295, 0.759, 0.9019], ["La", 0.1018, 0.4505, 0.8434], ["O", 0.3486, 0.4031, 0.4402], ["O", 0.2496, 0.7468, 0.4601], ["La", 0.7793, 0.7334, 0.7127], ["N", 0.1863, 0.5799, 0.8015], ["O", 0.8191, 0.2611, 0.5864], ["La", 0.9517, 0.7477, 0.5811], ["La", 0.2951, 0.9455, 0.892], ["La", 0.9563, 0.5353, 0.6757], ["O", 0.6195, 0.8281, 0.736], ["O", 0.1961, 0.3283, 0.7921], ["N", 0.8, 0.7102, 0.7775], ["O", 0.61, 0.0081, 0.5396], ["O", 0.1509, 0.0656, 0.8675], ["La", 0.7219, 0.1645, 0.5452], ["La", 0.6415, 0.9267, 0.601], ["O", 0.3095, 0.7426, 0.8829], ["O", 0.4293, 0.3211, 0.8074], ["La", 0.2164, 0.3326, 0.5391], ["O", 0.1967, 0.0862, 0.7769], ["N", 0.5512, 0.7576, 0.6111], ["La", 0.9398, 0.3999, 0.5894], ["O", 0.6077, 0.5236, 0.5729], ["La", 0.536, 0.4422, 0.8505], ["La", 0.2918, 0.7311, 0.8169], ["La", 0.262, 0.5801, 0.9169], ["N", 0.0656, 0.021, 0.4649], ["La", 0.7115, 0.9529, 0.4794], ["La", 0.8105, 0.7033, 0.844], ["La", 0.8187, 0.9448, 0.9013], ["O", 0.6356, 0.6327, 0.6796], ["O", 0.8658, 0.127, 0.8969], ["N", 0.8741, 0.8765, 0.4404], ["La", 0.0565, 0.9571, 0.8246], ["O", 0.5218, 0.363, 0.6489], ["N", 0.346, 0.0192, 0.9488], ["La", 0.3285, 0.2339, 0.9314], ["La", 0.6435, 0.4517, 0.6945], ["La", 0.2364, 0.7333, 0.7168], ["La", 0.8843, 0.9317, 0.6535], ["La", 0.0449, 0.2054, 0.8999], ["La", 0.06, 0.9788, 0.7347], ["O", 0.8203, 0.5321, 0.7196], ["La", 0.8351, 0.155, 0.7293], ["O", 0.3386, 0.969, 0.511], ["O", 0.6527, 0.0471, 0.901], ["N", 0.6449, 0.2101, 0.7048], ["O", 0.7866, 0.4441, 0.6448], ["O", 0.6345, 0.6068, 0.9922], ["La", 0.4381, 0.8403, 0.4827], ["O", 0.5233, 0.2712, 0.9531], ["N", 0.8828, 0.8899, 0.8437], ["La", 0.3525, 0.9617, 0.7623], ["N", 0.8671, 0.1306, 0.6662], ["O", 0.025, 0.6004, 0.4532], ["O", 0.0743, 0.6254, 0.7159], ["O", 0.9355, 0.5499, 0.8269], ["N", 0.8267, 0.8857, 0.5941], ["La", 0.4755, 0.3224, 0.4849], ["O", 0.7963, 0.5051, 0.9529], ["O", 0.3397, 0.1965, 0.5084], ["N", 0.1583, 0.6114, 0.9736], ["La", 0.3091, 0.574, 0.493], ["O", 0.8098, 0.1241, 0.4935], ["La", 0.7079, 0.2089, 0.9266], ["La", 0.5668, 0.2434, 0.7665], ["N", 0.9036, 0.3777, 0.443], ["O", 0.6105, 0.4429, 0.7566], ["O", 0.5456, 0.0104, 0.457], ["N", 0.4196, 0.6971, 0.527], ["La", 0.5946, 0.6236, 0.5169], ["O", 0.2355, 0.9253, 0.7136], ["O", 0.3993, 0.131, 0.8787], ["O", 0.3704, 0.9521, 0.5955], ["O", 0.3056, 0.3982, 0.7154], ["La", 0.0222, 0.6621, 0.776], ["O", 0.953, 0.7114, 0.9557], ["La", 0.8255, 0.446, 0.8766], ["La", 0.33, 0.4684, 0.7767], ["O", 0.1662, 0.2516, 0.4611], ["La", 0.3828, 0.7636, 0.5862], ["O", 0.6077, 0.819, 0.8294], ["N", 0.8783, 0.5772, 0.5743], ["O", 0.5386, 0.7712, 0.9557], ["O", 0.769, 0.9231, 0.9638], ["La", 0.507, 0.4687, 0.9589], ["La", 0.5313, 0.7199, 0.8886], ["La", 0.7842, 0.9202, 0.7876], ["N", 0.12, 0.8282, 0.7773], ["O", 0.4629, 0.98, 0.6791], ["O", 0.8326, 0.2939, 0.7748], ["O", 0.8521, 0.9387, 0.7232], ["La", 0.4308, 0.0782, 0.5496], ["O", 0.0093, 0.3231, 0.5309], ["O", 0.6413, 0.1081, 0.9839], ["La", 0.5294, 0.9639, 0.9506], ["La", 0.9912, 0.5288, 0.5106], ["La", 0.0469, 0.1841, 0.658], ["O", 0.0816, 0.5143, 0.902], ["O", 0.9727, 0.3089, 0.9514], ["O", 0.3153, 0.3294, 0.5964]]}, "structure_after_r2scan": {"lattice_angstrom": [[12.272, 0.0, 0.0], [0.0, 12.272, 0.0], [0.0, 0.0, 36.98]], "sites_fractional": [["Ga", 0.9707, 0.9898, 0.4241], ["Ga", 0.2378, 0.3125, 0.4209], ["Ga", 0.9667, 0.4965, 0.4183], ["Ga", 0.2698, 0.7929, 0.4114], ["Ga", 0.4787, 0.9991, 0.4111], ["Ga", 0.7962, 0.3131, 0.4092], ["Ga", 0.473, 0.4976, 0.4234], ["Ga", 0.7926, 0.7994, 0.4046], ["Sb", 0.1131, 0.3986, 0.3728], ["Sb", 0.3618, 0.1484, 0.3773], ["Sb", 0.1119, 0.8866, 0.3737], ["Sb", 0.3753, 0.634, 0.376], ["Sb", 0.616, 0.3866, 0.3776], ["Sb", 0.8735, 0.1325, 0.3773], ["Sb", 0.6195, 0.8822, 0.372], ["Sb", 0.8683, 0.628, 0.3715], ["Ga", 0.0031, 0.2515, 0.3333], ["Ga", 0.251, 0.0058, 0.3339], ["Ga", 0.0027, 0.7504, 0.3316], ["Ga", 0.2534, 0.5067, 0.3323], ["Ga", 0.5021, 0.2526, 0.3336], ["Ga", 0.7525, 0.0062, 0.3324], ["Ga", 0.5015, 0.7484, 0.3316], ["Ga", 0.7439, 0.5, 0.3316], ["Sb", 0.125, 0.125, 0.2904], ["Sb", 0.375, 0.375, 0.2904], ["Sb", 0.125, 0.625, 0.2904], ["Sb", 0.375, 0.875, 0.2904], ["Sb", 0.625, 0.125, 0.2904], ["Sb", 0.875, 0.375, 0.2904], ["Sb", 0.625, 0.625, 0.2904], ["Sb", 0.875, 0.875, 0.2904], ["Ga", 0.0, 0.0, 0.2489], ["Ga", 0.25, 0.25, 0.2489], ["Ga", 0.0, 0.5, 0.2489], ["Ga", 0.25, 0.75, 0.2489], ["Ga", 0.5, 0.0, 0.2489], ["Ga", 0.75, 0.25, 0.2489], ["Ga", 0.5, 0.5, 0.2489], ["Ga", 0.75, 0.75, 0.2489], ["Sb", 0.125, 0.375, 0.2074], ["Sb", 0.375, 0.125, 0.2074], ["Sb", 0.125, 0.875, 0.2074], ["Sb", 0.375, 0.625, 0.2074], ["Sb", 0.625, 0.375, 0.2074], ["Sb", 0.875, 0.125, 0.2074], ["Sb", 0.625, 0.875, 0.2074], ["Sb", 0.875, 0.625, 0.2074], ["Ga", 0.0, 0.25, 0.1659], ["Ga", 0.25, 0.0, 0.1659], ["Ga", 0.0, 0.75, 0.1659], ["Ga", 0.25, 0.5, 0.1659], ["Ga", 0.5, 0.25, 0.1659], ["Ga", 0.75, 0.0, 0.1659], ["Ga", 0.5, 0.75, 0.1659], ["Ga", 0.75, 0.5, 0.1659], ["Sb", 0.125, 0.125, 0.1244], ["Sb", 0.375, 0.375, 0.1244], ["Sb", 0.125, 0.625, 0.1244], ["Sb", 0.375, 0.875, 0.1244], ["Sb", 0.625, 0.125, 0.1244], ["Sb", 0.875, 0.375, 0.1244], ["Sb", 0.625, 0.625, 0.1244], ["Sb", 0.875, 0.875, 0.1244], ["Ga", 0.0041, 0.9931, 0.0794], ["Ga", 0.254, 0.248, 0.0823], ["Ga", 0.0031, 0.4932, 0.0835], ["Ga", 0.2479, 0.7553, 0.08], ["Ga", 0.4948, 0.0016, 0.0835], ["Ga", 0.7624, 0.2399, 0.0823], ["Ga", 0.5022, 0.4964, 0.0825], ["Ga", 0.7565, 0.7437, 0.0839], ["Sb", 0.1216, 0.3661, 0.0412], ["Sb", 0.367, 0.1162, 0.0391], ["Sb", 0.1316, 0.8787, 0.0323], ["Sb", 0.3697, 0.6148, 0.0413], ["Sb", 0.6289, 0.359, 0.042], ["Sb", 0.8868, 0.1239, 0.0364], ["Sb", 0.6216, 0.8677, 0.0456], ["Sb", 0.8863, 0.6218, 0.0417], ["Ga", 0.0373, 0.2263, 0.9907], ["Ga", 0.2275, 0.0338, 0.985], ["Ga", 0.0475, 0.7139, 0.9926], ["Ga", 0.2331, 0.4978, 0.9983], ["Ga", 0.5272, 0.2083, 0.0017], ["Ga", 0.7331, 0.0055, 0.0048], ["Ga", 0.523, 0.7147, 0.0046], ["Ga", 0.7382, 0.5018, 0.0032], ["N", 0.658, 0.5503, 0.8472], ["O", 0.2363, 0.1751, 0.6661], ["La", 0.5199, 0.9973, 0.8462], ["La", 0.7082, 0.2275, 0.641], ["La", 0.2243, 0.3702, 0.6508], ["O", 0.3552, 0.9149, 0.4254], ["N", 0.5172, 0.5132, 0.4706], ["La", 0.607, 0.9911, 0.7085], ["O", 0.0175, 0.1717, 0.7178], ["La", 0.0437, 0.7829, 0.4666], ["La", 0.266, 0.1792, 0.8335], ["O", 0.9813, 0.7262, 0.5181], ["La", 0.7818, 0.1799, 0.8354], ["O", 0.6193, 0.7939, 0.4898], ["La", 0.0032, 0.227, 0.7859], ["N", 0.6404, 0.0776, 0.7924], ["N", 0.917, 0.0505, 0.7837], ["O", 0.3407, 0.952, 0.8238], ["O", 0.4111, 0.5806, 0.8164], ["La", 0.9833, 0.4931, 0.9567], ["O", 0.5645, 0.1176, 0.6197], ["La", 0.5418, 0.6922, 0.7843], ["La", 0.7025, 0.6328, 0.6159], ["La", 0.2517, 0.9588, 0.6522], ["N", 0.304, 0.4258, 0.9601], ["O", 0.4605, 0.8872, 0.8943], ["La", 0.7558, 0.477, 0.7831], ["N", 0.1425, 0.1476, 0.9651], ["La", 0.4835, 0.7671, 0.6749], ["N", 0.6768, 0.3085, 0.8726], ["N", 0.1565, 0.511, 0.525], ["N", 0.9558, 0.2752, 0.8455], ["N", 0.4494, 0.5327, 0.905], ["La", 0.7545, 0.7235, 0.9622], ["O", 0.8632, 0.6871, 0.6614], ["O", 0.1984, 0.2862, 0.8815], ["O", 0.6617, 0.8744, 0.6644], ["La", 0.4488, 0.1817, 0.6681], ["O", 0.293, 0.7661, 0.6542], ["N", 0.3523, 0.747, 0.7544], ["O", 0.5539, 0.2604, 0.5415], ["La", 0.4829, 0.39, 0.5836], ["O", 0.3798, 0.4189, 0.5272], ["La", 0.243, 0.0694, 0.4668], ["La", 0.2204, 0.2061, 0.7311], ["O", 0.3953, 0.134, 0.7394], ["N", 0.0399, 0.3643, 0.6416], ["La", 0.9705, 0.214, 0.4768], ["O", 0.0484, 0.9717, 0.656], ["O", 0.7161, 0.7513, 0.903], ["La", 0.0736, 0.4361, 0.8449], ["O", 0.35, 0.3988, 0.438], ["O", 0.2409, 0.7489, 0.4588], ["La", 0.7511, 0.7174, 0.7152], ["N", 0.1592, 0.5644, 0.8027], ["O", 0.8246, 0.224, 0.5914], ["La", 0.947, 0.7333, 0.5787], ["La", 0.275, 0.934, 0.8923], ["La", 0.931, 0.5147, 0.6772], ["O", 0.5936, 0.8256, 0.7379], ["O", 0.1742, 0.3152, 0.7906], ["N", 0.7646, 0.6891, 0.7798], ["O", 0.6055, 0.0114, 0.5401], ["O", 0.1262, 0.0492, 0.8693], ["La", 0.7151, 0.1647, 0.5443], ["La", 0.6176, 0.9152, 0.6009], ["O", 0.2708, 0.7374, 0.8817], ["O", 0.4035, 0.3126, 0.8085], ["La", 0.2065, 0.3352, 0.5384], ["O", 0.166, 0.075, 0.7774], ["N", 0.5239, 0.753, 0.6116], ["La", 0.9185, 0.3874, 0.5906], ["O", 0.6003, 0.5289, 0.5739], ["La", 0.5044, 0.4345, 0.8517], ["La", 0.2637, 0.7167, 0.8164], ["La", 0.2451, 0.5755, 0.9169], ["N", 0.0588, 0.0252, 0.4638], ["La", 0.7076, 0.9515, 0.4787], ["La", 0.793, 0.6992, 0.8434], ["La", 0.8017, 0.9401, 0.9016], ["O", 0.6103, 0.6227, 0.6797], ["O", 0.8449, 0.1238, 0.8989], ["N", 0.8695, 0.8762, 0.4384], ["La", 0.0344, 0.9491, 0.8232], ["O", 0.5111, 0.3497, 0.6477], ["N", 0.3312, 0.0066, 0.9493], ["La", 0.3116, 0.2255, 0.9315], ["La", 0.6237, 0.4399, 0.6942], ["La", 0.2084, 0.7248, 0.7152], ["La", 0.8571, 0.9008, 0.654], ["La", 0.0271, 0.1928, 0.9012], ["La", 0.029, 0.9654, 0.7332], ["O", 0.7987, 0.514, 0.7223], ["La", 0.8071, 0.1498, 0.7307], ["O", 0.3351, 0.967, 0.5117], ["O", 0.6331, 0.0397, 0.8999], ["N", 0.6193, 0.2065, 0.7056], ["O", 0.7702, 0.4265, 0.6461], ["O", 0.6229, 0.6007, 0.994], ["La", 0.4318, 0.8395, 0.4823], ["O", 0.5047, 0.2658, 0.9546], ["N", 0.8576, 0.8872, 0.8433], ["La", 0.3319, 0.9504, 0.7603], ["N", 0.8295, 0.1008, 0.6683], ["O", 0.018, 0.5962, 0.4516], ["O", 0.0558, 0.6026, 0.7166], ["O", 0.904, 0.5318, 0.83], ["N", 0.7862, 0.8219, 0.5975], ["La", 0.4695, 0.3201, 0.4868], ["O", 0.781, 0.5002, 0.9533], ["O", 0.3311, 0.1939, 0.5104], ["N", 0.1423, 0.6048, 0.9754], ["La", 0.3028, 0.5727, 0.4912], ["O", 0.8025, 0.1242, 0.4932], ["La", 0.6845, 0.2015, 0.9259], ["La", 0.5398, 0.2342, 0.767], ["N", 0.8959, 0.3741, 0.4402], ["O", 0.5846, 0.436, 0.7577], ["O", 0.5439, 0.0117, 0.4556], ["N", 0.4123, 0.695, 0.5254], ["La", 0.589, 0.6234, 0.5174], ["O", 0.2076, 0.9188, 0.7131], ["O", 0.3805, 0.1227, 0.8788], ["O", 0.3511, 0.9502, 0.5953], ["O", 0.2845, 0.3764, 0.7141], ["La", 0.9997, 0.6425, 0.7751], ["O", 0.9396, 0.7095, 0.9571], ["La", 0.7831, 0.456, 0.8816], ["La", 0.3018, 0.454, 0.7759], ["O", 0.165, 0.2509, 0.4594], ["La", 0.3607, 0.7602, 0.5844], ["O", 0.587, 0.8117, 0.8296], ["N", 0.8826, 0.57, 0.5745], ["O", 0.5277, 0.7625, 0.9571], ["O", 0.7553, 0.9196, 0.9643], ["La", 0.4855, 0.4639, 0.9606], ["La", 0.5242, 0.7078, 0.8881], ["La", 0.7589, 0.9143, 0.7869], ["N", 0.0883, 0.8094, 0.7767], ["O", 0.4375, 0.9685, 0.6823], ["O", 0.8105, 0.2866, 0.7761], ["O", 0.8342, 0.9048, 0.7223], ["La", 0.4211, 0.0785, 0.5521], ["O", 0.9982, 0.3214, 0.5292], ["O", 0.6266, 0.102, 0.9843], ["La", 0.514, 0.9538, 0.9497], ["La", 0.9817, 0.5231, 0.5102], ["La", 0.0063, 0.161, 0.6546], ["O", 0.0662, 0.5058, 0.903], ["O", 0.9646, 0.3025, 0.954], ["O", 0.2984, 0.3321, 0.5957]]}, "definitions": "The barrier for holes is the channel's valence edge less the insulator's, and that for electrons is the insulator's conduction edge less the channel's. By our own rule, the glass's valence edge passes over one filled level for every 20 anions, which in oxides usually puts it 0.2 to 0.7 eV under the highest, and with nitrogen can put it further. Its conduction edge passes over up to as many empty levels that are spread over fewer than ten atoms.", "run_times": ["r²SCAN and HSE06 on the channel's crystal in our DFT code (8 atoms): 64 s on 16 vCPUs (AMD EPYC).", "melt, quench and vibrations of the glass with PET-MAD, 6 runs (92 atoms): 809 to 1,671 s each on 4 vCPUs (AMD EPYC, Intel Xeon).", "r²SCAN relaxation of the glass in our DFT code, 6 runs (92 atoms): 412 to 1,314 s each on 16 vCPUs (AMD EPYC).", "levels of the glass in our DFT code, once with HSE06 and twice with dielectric-dependent PBE0, 6 runs (92 atoms): 327 to 481 s each on 16 vCPUs (AMD EPYC).", "melt and quench of the insulator on the channel with PET-MAD, 10 runs (239 atoms): 1,060 to 2,718 s each on 16 vCPUs (AMD EPYC).", "r²SCAN relaxation of the stack in our DFT code, 10 runs (239 atoms): 495 to 1,188 s each on 16 vCPUs (AMD EPYC, Intel Xeon)."]}